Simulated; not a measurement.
{"formula": "PbMgHgF6", "space_group": "P-31c", "property": "refractive index and optical absorption", "method": {"name": "r²SCAN by independent particles, moved to HSE06's gap, without excitons, local fields, phonons or spin–orbit coupling", "program": "dft", "known_error": "In our tests on 54 crystals with direct gaps over 1.2 eV, it missed the refractive index measured below the gap by 3% on average, while Abbe numbers were about a quarter too high, and absorption near the edge was often only half the measured."}, "notes": ["If p, d or f levels of Pb and Hg form a band edge, spin–orbit coupling mixes them, which can shrink the spread between polarisations.", "The onsets rest on HSE06's gap, which is too narrow in such halides, and leave out excitons, which lower a real edge and so take back part of that error. In our tests on five, that gap lay from 1.5 eV under the measured edge of absorption to 0.3 above it.", "In our tests on five halides of Tl or Pb, HSE06's gap with the coupling was 0.4 to 1.0 eV narrower than the measured one.", "The remaining notes are on the crystal's structure and ground state.", "Without spin–orbit coupling, the gap in r²SCAN of a halide of Tl or Pb is typically about 10% too narrow.", "With spin–orbit coupling a gap in r²SCAN is usually too narrow, so it needn't be nearer the real one than the gap without."], "caution": "Some of these results are doubtful; see the notes after them.", "structure": {"cell": {"a": 5.702, "c": 9.994}, "sites": [["Pb", "2b", 0, 0, 0], ["Mg", "2c", "1/3", "2/3", 0.25], ["Hg", "2d", "2/3", "1/3", 0.25], ["F", "12i", 0.0413, 0.3769, 0.1393]], "relaxed_in": "r²SCAN", "starting_structure": "a calculated one from the Alexandria database"}, "values": {"refractive_index_at_long_wavelengths": 1.64, "electronic_permittivity": 2.7, "refractive_index_at_589_nm": 1.67, "refractive_index_at_589_nm_by_polarisation": {"across c": 1.68, "along c": 1.65}, "birefringence_at_long_wavelengths": 0.026, "birefringence_at_589_nm": 0.026, "abbe_number": 33, "onset_of_direct_absorption_at_1_per_μm_eV": 4.69, "onset_above_band_gap_eV": 0.3, "onset_of_direct_absorption_at_10_per_μm_eV": 4.96, "direct_absorption_at_589_nm_per_μm": 0, "efficiency_of_an_ideal_solar_cell_0.5_μm_thick_by_direct_absorption_percent": 0.0}, "ground_state": {"method": "r²SCAN", "program": "dft", "energy_above_hull_meV_per_atom": 55, "magnetic_order": "none"}, "notes_on_the_results": {"notes": ["Every transition is moved up by 1.04 eV, which makes the least direct gap 4.69 eV, as in HSE06. The band gap in HSE06 is 4.39 eV, and without phonons nothing is absorbed between the two.", "The transition across r²SCAN's least direct gap, at Γ, is allowed: its Kane energy 2|p|²/m is 1.46 eV, as a mean over polarisations (0.00 across c and 4.4 along c).", "Some polarisation reaches 1 per μm at 4.69 eV, and at 4.93 eV all of them do, a spread of 0.23 eV. By axis, it is first reached at 4.93 eV across c and 4.69 eV along c.", "Up to 12 eV, the mean ε₂, smoothed by 0.1 eV, has 5 peaks, of which the lowest in energy and the most prominent are 1.8 at 5.1 eV, 3.5 at 7.8 eV, 3.6 at 8.4 eV and 1.8 at 10.6 eV.", "Spin–orbit coupling, which is left out, narrows the least direct gap by 0.09 eV, and may move the onsets by as much."]}, "run_times": {"this_property": ["HSE06 single point with band energies (18 atoms, 32 k-points, bands at 2 k-points): 27 s on 16 vCPUs (Intel Xeon).", "r²SCAN single point with independent-particle optics (18 atoms, 75 k-points, 145 bands, k·p interpolation between the k-points): 45 s on 4 vCPUs (AMD EPYC).", "r²SCAN single point with independent-particle optics (18 atoms, 75 k-points, 1 k-point for the optics, 33 empty bands): 10 s on 4 vCPUs (AMD EPYC).", "Together these used 11 vCPU-minutes."]}}